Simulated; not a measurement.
{"formula": "MgIn2S4", "space_group": "Imma", "property": "an insulator's band gap by Slater's half-occupation idea, a semilocal stand-in for GW", "method": {"name": "the DFT-1/2 method, starting from the crystal as relaxed in r²SCAN", "program": "VASP 6.6.1; Quantum ESPRESSO 7.5 for the free atoms' tabulated potentials", "run_in": "PBEsol-1/2", "in_general": "Ferreira, Marques and Teles's method (2008) adds to PBEsol the change in an atom's potential on losing half an electron, cut off to give the widest gap. It is self-consistent, without spin–orbit coupling. Quantum ESPRESSO's atomic code gives that change in the potential, and VASP the levels. Our own scripts trim the change, add it to the PAW data, choose the shells and radii, and find the band edges.", "caveats": ["Its base functional and its rule for d shells were kept here partly because the alternatives overshot measured gaps further, and this crystal may have been among those compared.", "The real crystal is a cubic spinel that is mostly inverse, with Mg and In mixed on the octahedral sites. This is an ordered model of the wholly inverse one, in Imma, whose a and b axes lie at 45° to the cube's."]}, "structure": {"cell": {"a": 7.662, "b": 7.579, "c": 10.729}, "sites": [["Mg", "4a", 0, 0, 0], ["In", "4c", 0.25, 0.25, 0.25], ["In", "4e", 0, 0.25, 0.6152], ["S", "8h", 0, 0.0121, 0.2417], ["S", "8i", 0.2283, 0.25, 0.0083]], "relaxed_in": "r²SCAN", "starting_structure": "a guess, made by putting its elements into the structure of NiFe2O4 from the Materials Project"}, "values": {"band_gap_in_PBEsol-1/2_in_eV": 2.19, "excess_of_the_least_direct_gap_over_the_band_gap_in_PBEsol-1/2_in_eV": 0}, "notes_on_the_results": {"notes": ["Band gap in PBEsol-1/2, by VASP, on the structure that r²SCAN gave: 2.19 eV, direct, at Γ.", "In plain PBEsol, the valence top's projection on the atoms' orbitals is 93% S p. Half an electron was taken from S 3p.", "The radius was scanned on a coarser k-mesh, where plain PBEsol gives a gap of 0.89 eV. With S 3p's potential cut off at 1.57, 1.83 and 2.14 Å, the gap is 1.94, 2.17 and 2.00 eV, so 1.85 Å was taken, at the peak of a curve through those.", "With the correction, the projection is 95% S p at the valence top, and 61% In s and 25% S s at the conduction bottom.", "Band gap in r²SCAN itself, by our DFT code in the ground state: 1.52 eV, direct, at Γ."]}, "run_times": {"this_calculation": ["VASP, PBEsol-1/2 ground state and band-edge search, with the coarser runs that choose the correction (14 atoms, 3×3×3 k-mesh): 7.0 min on 16 vCPUs (Intel Xeon)."]}}